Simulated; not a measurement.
{"subject": "Diffusion of one Hf adatom at a close-packed step of V(110)", "series": ["Adatoms at a close-packed step of V(110), in which the adatom changes", "Hf adatoms at a close-packed step of metals' bcc (110) faces, in which the substrate's metal changes"], "substrate": "The cell has V₈₀ and one adatom, in 10.25 × 11.07 Å at 90°, and is 24.1 Å high. It was cut from the bcc crystal (a = 2.959 Å in PBEsol), with close-packed rows along x, and its lowest 40 atoms are held. The slab is the vicinal (5 4 1) face, whose straight steps have no kinks and lie only four or five rows apart. In PBEsol the slab's moments of over 0.3 μB are all parallel. The clean slab was relaxed in each semilocal method, also from one random shake, which found nothing lower by over 0.02 eV. No other reconstruction was tried, whatever the real face does.", "method": {"PBEsol": "Plane-wave PAW in the DFT code, with a cutoff of 420 eV (the middle of a smooth one), 3 × 3 k-points centred on Γ, Gaussian smearing of 0.15 eV extrapolated to zero, and a dipole correction. Spin is collinear, with a free moment. Each site and saddle is converged to 0.03 eV/Å on DFT's own forces, and each saddle's DFT curvature along its path is negative or nearly zero, unless a doubt says otherwise. Forces had an SCF tolerance of 1e-6 eV an atom, which is looser than the default. Each energy had the default, and the program's search for lower electronic states. In a magnetic slab that search keeps the order of the slab's moments.", "r²SCAN+rVV10": "Converged in the same way at its own lattice constant (+0.6%), with a cutoff of 450 eV. PBEsol's points didn't give its barriers, so it had a search of its own, from those paths.", "RPBE": "Converged in the same way at its own lattice constant (+2.1%), with a cutoff of 420 eV. Its points began at PBEsol's, and it had no search of its own for other sites or paths.", "search": "The learned potential PET-OMat-S v1.0.0, corrected to this case's 57 PBEsol points, proposed the structures. From 21 unlike places it found 4 sites and traced 3 paths between sites, and 2 exchanges with one surface atom, of which DFT followed the lowest if it came within about 0.6 eV of the hops. Every energy here is DFT's, but which sites a saddle joins, and the stability of each point in other directions, rest on that corrected potential.", "left_out": "The energies have no zero-point or thermal part, and no spin–orbit coupling. The cell is neutral, and the surface has no defects but those named."}, "known_errors": ["Against 5 measured barriers along steps, r²SCAN+rVV10's median error is 35% (0.27 eV), and against 10 measured Ehrlich–Schwoebel barriers it is 0.15 eV (120% of their mean size), with 0.68 eV the worst. PBEsol's are 39% and 136%, and RPBE's 30% and 98%. Always guessing the median measured value would err by 18% and 0.05 eV (44%), so both miss our marks. It was noticed afterwards that one measured descent probably counts from a trap at the step's brink. Counted so, r²SCAN+rVV10's median error falls to 0.10 eV (85%), which still misses. Real steps have kinks, at which descent can be easier. On flat faces, mostly of metals, r²SCAN+rVV10's barriers have a median error of 26% against 87 measurements, which misses our mark of 20%.", "Against 26 measured adsorption energies of metal atoms, nearly all on metals, r²SCAN+rVV10's median error is 26% (0.53 eV; always guessing the measured median gives 15%), and it binds too strongly in 21. That misses our mark of 10%.", "A harder search from other starts, begun on another potential, was made for 7 random cases of this sort (1 slower one had not ended, and may do worse). It changed none of 27 barriers by over 0.03 eV, and 1 more had a value in only one of the searches. Rearranged structures are only met by chance, and it met one over 0.1 eV below the usual search's lowest in none of those cases.", "In 4 random cases at steps, one more layer with a finer k-mesh and more vacuum changed barriers by a mean of 0.02 eV (4% of their mean size) and at most 0.05 eV, and adsorption energies by a mean of 0.01 eV (1% or less of their mean size) and at most 0.01 eV. It changed one case's Ehrlich–Schwoebel barriers by more, from +0.09 to -0.06 eV by a hop, and from -0.07 to -0.16 by exchange. Wider terraces weren't tried. "], "meanings": "An adsorption energy is from the clean slab and the free atom, and is negative where the atom binds. The terrace's hop runs along the step, between the first and second rows behind the edge's own. A barrier for descending counts from the lowest site at the brink, or from the terrace's if the brink has none. An Ehrlich–Schwoebel barrier is the descent's saddle less that of the terrace's hop. In an exchange the adatom takes the place of an atom of the edge, and pushes it out to the step's foot. Exchange on the terrace and along the foot isn't covered, though on some (100) faces it is the terrace's easier move.", "doubts": ["Some of these results are doubtful; see the notes after them."], "energies_eV": {"barrier for hopping on the terrace": {"PBEsol": 0.101, "RPBE": 0.125}, "barrier for hopping along the step's foot": {"PBEsol": 0.212, "r²SCAN+rVV10": 0.411, "RPBE": 0.246}, "barrier for descending by a hop": {"PBEsol": 1.306, "r²SCAN+rVV10": 1.611, "RPBE": 1.384}, "Ehrlich–Schwoebel barrier, by a hop": {"RPBE": 1.441}, "barrier for descending by exchange": {"PBEsol": 0.292, "r²SCAN+rVV10": 0.378, "RPBE": 0.296}, "Ehrlich–Schwoebel barrier, by exchange": {"RPBE": 0.353}, "energy at the step's foot, from the terrace": {"RPBE": -0.909}, "adsorption energy at the step's foot": {"PBEsol": -7.302, "r²SCAN+rVV10": -6.582, "RPBE": -6.05}}, "not_found": ["r²SCAN+rVV10 has no barrier for hopping on the terrace, as its search found no stable site or no path for that."], "agreement_between_methods": ["The barrier for hopping along the step's foot spans 0.199 eV among these 3 methods, or 69% of their mean size.", "The adsorption energy at the step's foot spans 1.252 eV among these 3 methods, or 19% of their mean size.", "Of descent by a hop and descent by exchange, descent by exchange is lower in PBEsol, r²SCAN+rVV10 and RPBE.", "They agree on the sign of each energy that more than one of them gives."], "rates_per_second": {"about": "At 25, 100, 250 and 400 °C, for crossing one copy of that saddle from the site that its barrier counts from, by transition-state theory with no tunnelling or recrossing. Every method takes PBEsol's prefactors, which treat the adatom alone, on a held slab, as a quantum harmonic oscillator. The prefactors haven't been checked against measurements, and an error of 0.1 eV in a barrier changes a rate 49-fold at 25 °C and 5.6-fold at 400 °C.", "hopping on the terrace": {"prefactor": "1.3e12, 1.3e12, 1.3e12, 1.3e12 (from vibrations of 1.3, 1.6 and 4.1 THz at the site, and 1.6 and 4.1 THz across the saddle)", "note": "The barrier is under 3 kT from 250 °C in PBEsol and RPBE. The motion is then no longer by separate hops, and the rate is only a scale.", "PBEsol": "2.6e10, 5.8e10, 1.4e11, 2.3e11", "RPBE": "1.0e10, 2.7e10, 8.3e10, 1.5e11", "fastest_over_slowest": "2.5, 2.1, 1.7, 1.5"}, "hopping along the step's foot": {"prefactor": "1.7e12, 1.7e12, 1.7e12, 1.7e12 (from vibrations of 1.6, 2.5 and 3.8 THz at the site, and 2.5 and 3.7 THz across the saddle)", "PBEsol": "4.4e8, 2.3e9, 1.5e10, 4.3e10", "r²SCAN+rVV10": "1.9e5, 4.7e6, 1.8e8, 1.4e9", "RPBE": "1.2e8, 8.0e8, 7.2e9, 2.4e10", "fastest_over_slowest": "2.3e3, 4.9e2, 83, 31"}, "descending by a hop": {"prefactor": "1.2e12, 1.2e12, 1.2e12, 1.2e12 (from vibrations of 1.4, 1.5 and 4.0 THz at the site, and 1.9 and 3.8 THz across the saddle)", "PBEsol": "9.8e-11, 2.7e-6, 3.1e-1, 1.9e2", "r²SCAN+rVV10": "6.9e-16, 2.0e-10, 3.5e-4, 1.0e0", "RPBE": "4.7e-12, 2.4e-7, 5.4e-2, 5.1e1", "fastest_over_slowest": "1.4e5, 1.3e4, 8.7e2, 1.9e2"}, "descending by exchange": {"prefactor": "1.3e12, 1.3e12, 1.3e12, 1.3e12 (assumed to be that for hopping on the terrace, so these rates may be tenfold off or more)", "PBEsol": "1.5e7, 1.5e8, 2.1e9, 8.7e9", "r²SCAN+rVV10": "5.4e5, 1.0e7, 3.0e8, 2.0e9", "RPBE": "1.3e7, 1.3e8, 1.9e9, 8.1e9", "fastest_over_slowest": "28, 15, 6.7, 4.4"}}, "sites_and_saddles_in_PBEsol": {"terrace site": {"nearest_neighbours_A": "1 V at 2.38, 1 V at 2.66, 1 V at 2.84", "distance_beyond_the_edge's_row_A": -3.93, "height_over_the_edge's_row_A": 2.05, "most_displaced_atom_of_the_slab": "V, by 0.19 Å", "adatom's_Bader_charge_e": 0.22, "adatom's_Hirshfeld_moment_muB_along_the_top_layer's": 0.0, "change_in_the_work_function_eV": -0.55, "atoms_around_the_adatom_A": "Hf 0.00 0.00 0.00; V 0.72 0.54 -2.21; V -1.02 -1.84 -1.63; V -1.91 0.53 -2.03; V 1.51 -1.92 -1.59; V -0.21 2.87 -2.35; V 3.26 0.42 -1.96; V -0.20 -1.06 -3.82"}, "saddle on the terrace": {"energy_over_the_terrace_site_eV": 0.101, "nearest_neighbours_A": "1 V at 2.43, 1 V at 2.53", "distance_beyond_the_edge's_row_A": -3.7, "height_over_the_edge's_row_A": 2.06, "most_displaced_atom_of_the_slab": "V, by 0.27 Å", "adatom's_Bader_charge_e": 0.24, "adatom's_Hirshfeld_moment_muB_along_the_top_layer's": 0.0, "change_in_the_work_function_eV": -0.58, "adatom's_rough_share_of_the_motion_along_the_path": 0.92, "atoms_around_the_adatom_A": "Hf 0.00 0.00 0.00; V -0.45 0.81 -2.25; V 0.51 -1.78 -1.72; V 2.10 0.60 -2.01; V -2.04 -1.55 -1.62; V -2.96 0.74 -2.06; V 3.01 -1.70 -1.62; V 1.34 3.03 -2.40; V -1.28 -0.83 -3.86; V 1.33 -0.85 -3.84; V -1.21 -3.80 -1.29; V -1.27 3.18 -2.44"}, "site at the brink": {"energy_over_the_terrace_site_eV": 0.131, "nearest_neighbours_A": "1 V at 2.41, 1 V at 2.63, 1 V at 2.72", "distance_beyond_the_edge's_row_A": -1.52, "height_over_the_edge's_row_A": 2.0, "most_displaced_atom_of_the_slab": "V, by 0.34 Å", "adatom's_Bader_charge_e": 0.22, "adatom's_Hirshfeld_moment_muB_along_the_top_layer's": 0.0, "change_in_the_work_function_eV": -0.52, "atoms_around_the_adatom_A": "Hf 0.00 0.00 0.00; V 0.92 0.51 -2.17; V -0.71 -1.92 -1.65; V -1.72 0.54 -2.03; V 1.73 -1.83 -1.58; V -0.04 2.88 -2.37; V 0.05 -1.11 -3.79; V 3.44 0.40 -1.93; V -3.28 -1.58 -1.60"}, "saddle of the descent by a hop": {"energy_over_the_terrace_site_eV": 1.437, "nearest_neighbours_A": "1 V at 2.40, 1 V at 2.45", "distance_beyond_the_edge's_row_A": 0.68, "height_over_the_edge's_row_A": 1.56, "most_displaced_atom_of_the_slab": "V, by 0.50 Å", "adatom's_Bader_charge_e": 0.26, "adatom's_Hirshfeld_moment_muB_along_the_top_layer's": -0.01, "change_in_the_work_function_eV": -0.45, "adatom's_rough_share_of_the_motion_along_the_path": 0.92, "atoms_around_the_adatom_A": "Hf 0.00 0.00 0.00; V 1.48 0.42 -1.84; V -1.50 0.51 -1.87; V 0.33 2.59 -1.88; V 0.27 -1.26 -3.14; V -0.50 1.18 -3.79; V -2.36 2.86 -1.95"}, "saddle of the descent by exchange": {"energy_over_the_terrace_site_eV": 0.423, "nearest_neighbours_A": "1 V at 2.55, 1 V at 2.56, 1 V at 2.64, 1 V at 2.81", "distance_beyond_the_edge's_row_A": -0.84, "height_over_the_edge's_row_A": 1.56, "most_displaced_atom_of_the_slab": "V, by 1.02 Å, with its neighbours 1 V at 2.07, 1 V at 2.54, 1 Hf at 2.55 Å", "adatom's_Bader_charge_e": 0.21, "adatom's_Hirshfeld_moment_muB_along_the_top_layer's": 0.0, "change_in_the_work_function_eV": -0.45, "adatom's_rough_share_of_the_motion_along_the_path": 0.22, "atoms_around_the_adatom_A": "Hf 0.00 0.00 0.00; V -0.31 -2.14 -1.35; V -1.18 1.37 -1.81; V 1.51 1.29 -1.74; V 2.23 -1.12 -1.29; V -2.65 -0.92 -1.33; V 0.60 -0.38 -3.28; V -1.95 -0.35 -3.44"}, "site at the step's foot": {"nearest_neighbours_A": "1 V at 2.54, 1 V at 2.66, 1 V at 2.69, 1 V at 2.74", "distance_beyond_the_edge's_row_A": 2.53, "height_over_the_edge's_row_A": 0.17, "most_displaced_atom_of_the_slab": "V, by 0.17 Å", "adatom's_Bader_charge_e": 0.27, "adatom's_Hirshfeld_moment_muB_along_the_top_layer's": 0.0, "change_in_the_work_function_eV": -0.26, "atoms_around_the_adatom_A": "Hf 0.00 0.00 0.00; V -0.47 -1.60 -1.91; V 1.16 0.86 -2.24; V -0.49 2.58 -0.57; V -1.42 0.84 -2.19; V 1.93 2.39 -0.58; V 2.11 -1.52 -1.76; V -3.03 -1.49 -1.75; V -3.04 2.33 -0.68; V 0.35 -0.69 -4.04; V 0.38 -3.90 -1.35"}, "saddle along the step's foot": {"energy_over_the_terrace_site_eV": -0.887, "nearest_neighbours_A": "1 V at 2.52, 1 V at 2.70, 1 V at 2.77, 1 V at 2.81, 1 V at 2.90", "distance_beyond_the_edge's_row_A": 2.58, "height_over_the_edge's_row_A": 0.14, "most_displaced_atom_of_the_slab": "V, by 0.22 Å", "adatom's_Bader_charge_e": 0.31, "adatom's_Hirshfeld_moment_muB_along_the_top_layer's": -0.01, "change_in_the_work_function_eV": -0.24, "adatom's_rough_share_of_the_motion_along_the_path": 0.89, "atoms_around_the_adatom_A": "Hf 0.00 0.00 0.00; V 0.25 0.94 -2.33; V 1.19 -1.55 -1.87; V -1.44 -1.50 -1.83; V 0.94 2.60 -0.54; V -1.33 2.52 -0.54; V -2.30 0.86 -2.13; V 2.70 0.89 -2.07; V -0.62 -3.77 -1.34; V -0.63 -0.66 -4.04"}}, "clean_surface": {"work_function_eV": {"PBEsol": 4.48, "r²SCAN+rVV10": 4.45, "RPBE": 4.24}, "largest_Hirshfeld_moment_of_an_atom_muB": {"PBEsol": 0.64, "r²SCAN+rVV10": 2.31, "RPBE": 1.67}}, "free_atom": {"moment_muB": {"PBEsol": 2.0, "r²SCAN+rVV10": 2.0, "RPBE": 2.0}}, "notes_on_the_results": {"doubts": ["For the saddle along the step's foot, the program warned in r²SCAN+rVV10 that a lower magnetic order may exist.", "For the saddle along the step's foot, the program warned in r²SCAN+rVV10 of saddle point.", "For the clean slab, the program warned in RPBE of saddle point.", "For the site at the brink, the program warned in RPBE that it couldn't confirm the electronic state as the lowest."]}, "run_times": ["r²SCAN+rVV10 relaxation of a bulk metal in the DFT code (1 atoms): 10 s on 8 vCPUs (AMD EPYC).", "r²SCAN+rVV10 relaxation of a clean slab (80 atoms): 12,886 s on 16 vCPUs (AMD EPYC).", "PBEsol relaxation of a bulk metal in the DFT code (1 atoms): 11 s on 8 vCPUs (AMD EPYC).", "PBEsol relaxation of a clean slab, 2 runs (80 atoms): 578 to 2,533 s each on 16 vCPUs (Intel Xeon).", "search for sites and paths on the learned potential PET-OMat-S v1.0.0 (81 atoms): 226 s on 8 vCPUs (Intel Xeon).", "PBEsol single points that steer the search in the DFT code, 9 runs (81 atoms): 29 to 51 s each on one H100.", "search for sites and paths on the learned potential PET-OMat-S v1.0.0, corrected to the DFT points so far, 7 runs (81 atoms): 166 to 670 s each on 8 vCPUs (AMD EPYC, Intel Xeon).", "PBEsol points that settle a minimum, and its search for lower states, in the DFT code, 3 runs (81 atoms): 59 to 118 s each on one H100.", "PBEsol points that settle a saddle, and its search for lower states, in the DFT code, 5 runs (81 atoms): 57 to 103 s each on one H100.", "PBEsol single point of a clean slab, with the search for lower states, in the DFT code (80 atoms): 1,131 s on 16 vCPUs (Intel Xeon 6975P-C).", "PBEsol states of a free atom in the DFT code (1 atoms): 22 s on 8 vCPUs (AMD EPYC).", "PBEsol single points for the adatom's vibrations in the DFT code, 6 runs (81 atoms): 32 to 49 s each on one H100.", "r²SCAN+rVV10 single point of a clean slab, with the search for lower states, in the DFT code (80 atoms): 1,281 s on 16 vCPUs (AMD EPYC 9755).", "r²SCAN+rVV10 states of a free atom in the DFT code (1 atoms): 61 s on 8 vCPUs (AMD EPYC).", "r²SCAN+rVV10 points that settle a minimum, and its search for lower states, in the DFT code, 4 runs (81 atoms): 83 to 179 s each on one H100.", "r²SCAN+rVV10 points that settle a saddle, and its search for lower states, in the DFT code, 9 runs (81 atoms): 92 to 155 s each on one H100.", "r²SCAN+rVV10 single points that steer the search in the DFT code, 5 runs (81 atoms): 44 to 67 s each on one H100.", "RPBE relaxation of a bulk metal in the DFT code (1 atoms): 10 s on 8 vCPUs (AMD EPYC).", "RPBE relaxation of a clean slab, 2 runs (80 atoms): 607 to 1,824 s each on 16 vCPUs (AMD EPYC 9755, Intel Xeon 6975P-C).", "RPBE single point of a clean slab, with the search for lower states, in the DFT code (80 atoms): 1,165 s on 16 vCPUs (Intel Xeon 6975P-C).", "RPBE states of a free atom in the DFT code (1 atoms): 27 s on 8 vCPUs (AMD EPYC).", "RPBE points that settle a minimum, and its search for lower states, in the DFT code, 3 runs (81 atoms): 134 to 164 s each on one H100.", "RPBE points that settle a saddle, and its search for lower states, in the DFT code, 4 runs (81 atoms): 108 to 307 s each on one H100."]}